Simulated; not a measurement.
{"formula": "Y4HfPd15", "space_group": "P4/mmm", "property": "electric field gradients and quadrupole couplings", "method": {"name": "r²SCAN", "program": "our DFT code", "known_error": "In our tests on 74 crystals, 83 quadrupole couplings of various elements lay typically 10% from the measured ones, and within 25% four times in five, though small ones can be far off."}, "notes": ["The gradients are for atoms at rest. Vzz is the tensor's principal value of largest size. A coupling is the size of eQVzz/h, for the isotope's tabulated quadrupole moment Q (Stone, IAEA, INDC(NDS)-0833, 2021). A site's number counts its element's sites in the structure's order.", "Spin–orbit coupling is left out, which can move the gradients at and beside Hf. In our tests it moved some heavy elements' by next to nothing, and Bi's in Bi₂Se₃ by over half."], "caution": "Some of these results are doubtful; see the notes after them.", "structure": {"cell": {"a": 4.07, "c": 20.369}, "sites": [["Y", "2g", 0, 0, 0.1977], ["Y", "2g", 0, 0, 0.3989], ["Hf", "1a", 0, 0, 0], ["Pd", "1c", 0.5, 0.5, 0], ["Pd", "2e", 0, 0.5, 0.5], ["Pd", "2h", 0.5, 0.5, 0.1956], ["Pd", "2h", 0.5, 0.5, 0.3987], ["Pd", "4i", 0, 0.5, 0.0935], ["Pd", "4i", 0, 0.5, 0.2974]], "relaxed_in": "r²SCAN", "starting_structure": "a guess, made by putting other elements into another crystal's structure, and relaxing or resizing it with learned potentials"}, "values": {"sites": {"Y1": {"Vzz_1e21_V_per_m2": 0.38, "asymmetry": 0.0}, "Y2": {"Vzz_1e21_V_per_m2": null}, "Hf": {"Vzz_1e21_V_per_m2": -2.05, "asymmetry": 0.0, "Vzz_axis": "along c", "isotope": "177Hf", "quadrupole_coupling_size_MHz": 167, "highest_NQR_line_MHz": 35.8}, "Pd1": {"Vzz_1e21_V_per_m2": -8.36, "asymmetry": 0.0, "isotope": "105Pd", "quadrupole_coupling_size_MHz": 133, "highest_NQR_line_MHz": 40.0}, "Pd2": {"Vzz_1e21_V_per_m2": -10.4, "asymmetry": 0.06, "isotope": "105Pd", "quadrupole_coupling_size_MHz": 166, "highest_NQR_line_MHz": 49.7}, "Pd3": {"Vzz_1e21_V_per_m2": -10.7, "asymmetry": 0.0, "isotope": "105Pd", "quadrupole_coupling_size_MHz": 170, "highest_NQR_line_MHz": 51.0}, "Pd4": {"Vzz_1e21_V_per_m2": -10.8, "asymmetry": 0.0, "isotope": "105Pd", "quadrupole_coupling_size_MHz": 172, "highest_NQR_line_MHz": 51.7}, "Pd5": {"Vzz_1e21_V_per_m2": -10.1, "asymmetry": 0.17, "isotope": "105Pd", "quadrupole_coupling_size_MHz": 162, "highest_NQR_line_MHz": 48.3}, "Pd6": {"Vzz_1e21_V_per_m2": -10.6, "asymmetry": 0.06, "isotope": "105Pd", "quadrupole_coupling_size_MHz": 169, "highest_NQR_line_MHz": 50.7}}}, "ground_state": {"method": "r²SCAN", "program": "our DFT code", "energy_above_hull_meV_per_atom": 0, "magnetic_order": "none"}, "notes_on_the_results": {"notes": ["In 10²¹ V/m², Vzz comes out as +0.08 (asymmetry 0.00) at Y2. That isn't given as a value, since it changes much with the k-points.", "The gradient at Pd1, Pd2, Pd3, Pd4, Pd5 and Pd6 is what is left of large parts that cancel. In our repeats of gradients over 0.3 × 10²¹ V/m² that passed our other checks, our DFT code's and VASP's sizes differed by over a quarter at 3 of 36 sites of Pd and 12 of 55 of Pt.", "At Y1, Pd1, Pd2, Pd3, Pd4, Pd5 and Pd6, a coarser mesh of k-points may change the gradient by up to a quarter, or by 0.04 × 10²¹ V/m² where it is small."]}, "run_times": {"this_property": ["Our DFT code, r²SCAN single point with electric field gradients, 2 runs (20 atoms): 18 s (576 k-points) and 22 s (288 k-points) on 16 vCPUs."]}}